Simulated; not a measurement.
{"formula": "Zr3CTe", "space_group": "Cmcm", "property": "optical response and colour of a metal", "method": {"name": "r²SCAN", "program": "dft", "known_error": "In our tests on 21 metals, its reflectance near 633 nm missed the measured one by 4 percentage points in the median, but by 19 to 28 in copper, TiN and AuAl₂, and in an earlier test by 38 in VN."}, "notes": ["The spectrum is that of independent particles, without local fields or spin–orbit coupling. The free electrons' damping isn't calculated, but taken as 0.1 eV. The transitions between bands are smeared by 0.1 eV, and their lifetimes, which would smooth peaks and dips, are left out.", "A reflectance is a flat surface's at normal incidence, and the colour is that of its mirror reflection in daylight. They and ε are means over polarisations. The film is free-standing and has that mean ε, and the sunlight is AM1.5G. The sphere is far smaller than the wavelength, and a value for a range is a mean over photon energy.", "The lowest plasmon is taken as the first energy at which ε₁ rises through zero with an ε₂ under 2, or under 5 if that zero is sharp. The strongest peak of energy loss can lie far higher. Over 8 eV ε₁ often grazes zero, so the plasmon can be many eV wide, and another zero could have counted. Its energy hasn't been tested against measurement."], "values": {"unscreened_plasma_energy_of_free_electrons_eV": 2.56, "least_unscreened_plasma_energy_over_polarisations_eV": 2.0, "polarisation_of_plasmon_and_onset": "along c", "lowest_plasmon_eV": 18.08, "interband_onset_eV": null, "reflectance_percent": {"450 nm": 41, "550 nm": 47, "633 nm": 53, "650 nm": 53}, "permittivity_at_633_nm": {"ε1": -1.2, "ε2": 18}, "interband_ε2": {"0.5 eV": 62, "0.75 eV": 54, "1 eV": 44, "1.25 eV": 32, "1.5 eV": 23, "2 eV": 17, "3 eV": 10, "5 eV": 9.7}, "plasmonic_quality_−ε1/ε2_at_633_nm": 0.07, "colour_CIELAB": {"L*": 75, "a*": 3, "b*": 8, "C*": 8}, "sunlight_absorbed_by_an_opaque_piece_percent": 45, "daylight_through_a_10_nm_film_percent": 31, "width_of_hyperbolic_range_eV": 0.0, "absorption_of_a_small_sphere_in_water_um2_per_um3": {"400 to 700 nm": 18, "700 to 1350 nm": 5.4}, "mean_interband_ε2_from_800_to_2500_nm": 42}, "structure": {"cell": {"a": 3.551, "b": 11.913, "c": 8.917}, "sites": [["Zr", "4c", 0, 0.0478, 0.25], ["Zr", "8f", 0, 0.377, 0.0503], ["C", "4a", 0, 0, 0], ["Te", "4c", 0, 0.7432, 0.25]], "relaxed_in": "r²SCAN", "starting_structure": "a calculated one from the Alexandria database"}, "ground_state": {"method": "r²SCAN", "program": "dft", "energy_above_hull_meV_per_atom": 0, "magnetic_order": "none"}, "notes_on_the_results": {"notes": ["The free electrons' plasma energy is 2.56 eV (2.7 along a, 2.0 along b and 2.9 along c). The plasmon is given for light polarised along c, where the crystal conducts best. That polarisation's ε₁ first rises through zero at 0.39 eV, but with an ε₂ of 68 that is too damped to count as a plasmon. The lowest zero that is sharp, or has little loss, is the plasmon at 18.08 eV.", "Up to 8 eV, the mean ε₂ of the transitions between bands has a local peak of 63 at 0.6 eV. For light polarised along c, the ε₂ of the transitions between bands is already over 1 at 0.3 eV, the lowest energy that is looked at, so no onset is given. A clear window, in which it stays under 1 just above the plasmon, is looked for only where the plasmon lies under 5 eV.", "At 633 nm, depending on the polarisation, it reflects 54% along a, 51% along b and 54% along c, a contrast of 3 points.", "The absorption of a small sphere of it in water has no strong, clear peak between 0.5 and 5 eV, but rises to 43 μm² per μm³ by 5 eV. The sphere's plasmon needs ε₁ near −3.5 and a small ε₂.", "From 0.72 eV to 1.25 eV, ε₁ is negative for one polarisation and positive for another, and that is the widest of several such stretches. But to count as hyperbolic it has to be larger in size than ε₂ in both, and no such range is 0.05 eV wide. Within that stretch it comes nearest at 1.02 eV, where ε is −6.6 + 42i along a, −5.8 + 46i along b and 6.6 + 41i along c."]}, "run_times": {"this_property": ["r²SCAN single point with independent-particle optics (10 atoms, 320 k-points, 160-point k-mesh for the optics, 142 bands, k·p interpolation between the k-points): 99 s on 4 vCPUs (AMD EPYC)."]}}